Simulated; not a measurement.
{"material": "amorphous Al₆₆Ca₂₀Si₁₄ oxynitride with 17% N", "family": "silicate glasses and oxynitrides", "design": {"base": "Al", "second": "Si", "second_percent": 14, "third": "Ca", "third_percent": 20, "fourth": null, "fourth_percent": 0, "nitrogen": 17}, "nominal_atomic_percent": {"Al": 28.03, "Ca": 8.49, "N": 9.78, "O": 47.75, "Si": 5.95}, "method": "One cell of this glass, which learned potentials quenched from the melt and DFT then relaxed. One cell's values scatter about the glass's. Springs kept the hot anions from pairing. So fast a quench leaves more disorder than a real glass has, and the composition may really crystallise or unmix. VASP then calculated the cells in r²SCAN+rVV10 at one k-point, without spin. A cell counts as relaxed if no force is over 0.15 eV/Å. A learned potential proposes how the ions follow a strain or a field, and directions in which it slides are pinned. That can leave one cell's modulus a fifth too high. The moduli are Voigt's averages, an upper bound. Neighbours are counted within 1.32 times the cation's usual distance to its three nearest anions, and their means are over the cations. The mean bond length averages each kind of bond's median. The formation energy is from the elements' crystals and molecules, whose runs had their own cutoff and k-meshes, with no correction. The electrons' responses are plain r²SCAN's. The spectrum is of independent electrons on a finer mesh, with the empty bands raised by HSE06's shift. Tauc's line is fitted where α is 30,000 to 200,000 per cm, and no gap is given where it ends well below the cells' lowest transitions. The index is at 633 nm, from ε∞ in a finite field, with that spectrum's dispersion.", "check_against_measurements": {"summary": "Against measurements on dense films and bulk glasses of oxides and oxynitrides, this method's mean error, and its root-mean-square error in a change, were: density 1% low and 5% (45 cases); Young's modulus 18% low and 21% (29 cases); index 1% high and 3% (34 cases); dielectric constant κ 3% low and 37% (76 cases); Tauc gap 13% low and 23% (31 cases, and 1 with no value). Over amorphous materials of all sorts, they were 1% high and 2% for 50 bond lengths, and 1% high and 13% for 53 coordination numbers. No formation energy or thermal conductivity was compared.", "properties": {"density": {"bar": "met", "least_change_taken_as_resolved": "12%"}, "Young's modulus": {"bar": "missed, with an error in a change of 21% (23% among films), against a bar of 11% and 64% for predicting no change", "least_change_taken_as_resolved": "26%"}, "refractive index": {"bar": "missed, with an error in a change of 4.1% among films, against a bar of 3.5% and 19% for predicting no change", "least_change_taken_as_resolved": "7%"}, "dielectric constant κ": {"bar": "missed, with an error in a change of 37% (45% among films), against a bar of 15% and 90% for predicting no change", "least_change_taken_as_resolved": "57%"}, "Tauc gap": {"bar": "missed, with an error in a change of 23%, against a bar of 9% and 39% for predicting no change", "least_change_taken_as_resolved": "26%"}, "mean bond length": {"bar": "missed, with an error in a change of 2.7% among films, against a bar of 2% and 22% for predicting no change", "least_change_taken_as_resolved": "4%"}, "mean coordination number": {"bar": "missed, with an error in a change of 13% (15% among films), against a bar of 10% and 69% for predicting no change", "least_change_taken_as_resolved": "17%"}}}, "atoms_in_the_cell": {"Al": 28, "Ca": 9, "N": 10, "O": 48, "Si": 6}, "density_g_per_cm3": 2.947, "youngs_modulus_gpa": 129.988, "mean_coordination": 4.628, "mean_bond_length_angstrom": 1.969, "formation_energy_ev_per_atom": -2.884, "bulk_modulus_gpa": 107.822, "shear_modulus_gpa": 50.031, "failures": [], "structure_from_the_learned_potential": {"cubic_cell_side_angstrom": 10.729, "positions_angstrom": {"Al": [[7.373, 7.21, 7.554], [9.911, 8.768, 3.351], [1.55, 10.658, 3.563], [7.319, 3.074, 9.8], [3.4, 6.124, 1.159], [5.192, 7.104, 4.499], [5.338, 8.305, 10.208], [1.573, 3.981, 7.788], [0.878, 1.91, 5.645], [6.952, 2.351, 1.938], [5.426, 0.882, 10.248], [9.961, 2.404, 3.644], [1.839, 4.553, 4.775], [2.476, 1.894, 9.564], [4.141, 10.71, 7.797], [0.864, 10.34, 8.3], [7.025, 4.298, 6.825], [7.032, 1.871, 4.462], [7.175, 10.041, 8.163], [0.447, 1.317, 1.057], [2.234, 7.579, 3.638], [4.904, 4.263, 3.582], [8.158, 8.69, 0.664], [7.214, 9.42, 5.216], [9.592, 8.353, 9.317], [9.632, 10.48, 6.012], [3.128, 0.013, 1.028], [0.407, 6.223, 2.215]], "Ca": [[2.191, 8.376, 10.43], [4.161, 1.275, 4.776], [0.698, 7.346, 7.016], [8.029, 6.055, 4.137], [5.685, 9.49, 2.458], [9.057, 5.551, 9.784], [4.298, 6.046, 8.347], [3.177, 3.07, 1.693], [9.156, 2.287, 7.403]], "N": [[8.272, 1.585, 3.082], [3.114, 3.342, 8.574], [5.495, 10.238, 8.988], [8.654, 9.504, 2.201], [1.275, 2.583, 0.006], [5.746, 2.663, 3.324], [8.358, 9.671, 9.65], [7.887, 3.609, 0.734], [0.027, 0.631, 2.881], [10.49, 5.045, 0.916]], "O": [[6.399, 0.198, 4.75], [5.342, 4.196, 7.32], [9.84, 7.054, 3.065], [3.761, 1.393, 0.059], [6.222, 7.234, 8.899], [9.118, 7.217, 8.077], [6.37, 0.99, 0.954], [4.616, 1.575, 7.123], [4.081, 6.989, 10.501], [5.84, 5.521, 4.266], [7.022, 8.787, 6.87], [10.404, 0.717, 8.97], [1.454, 5.884, 3.691], [9.465, 0.783, 0.652], [0.569, 4.738, 9.093], [1.996, 0.761, 5.055], [9.324, 7.509, 0.088], [3.345, 3.729, 4.324], [1.919, 7.146, 1.667], [2.402, 4.894, 0.357], [10.383, 2.764, 1.914], [6.576, 8.151, 4.191], [1.683, 5.119, 6.464], [0.653, 3.245, 4.491], [9.932, 1.38, 5.362], [3.128, 0.355, 2.738], [1.017, 8.95, 3.481], [8.272, 0.178, 7.037], [6.502, 8.273, 0.783], [4.154, 9.459, 0.523], [2.235, 7.857, 5.436], [2.494, 0.33, 8.569], [5.631, 2.558, 9.385], [9.038, 9.264, 4.895], [2.853, 7.839, 7.967], [3.928, 9.739, 6.38], [7.878, 4.052, 8.43], [4.639, 7.16, 6.181], [0.518, 8.764, 9.053], [9.011, 4.243, 3.224], [1.476, 10.601, 0.534], [7.5, 5.908, 6.398], [7.498, 2.945, 5.817], [0.338, 9.86, 6.724], [8.006, 1.545, 9.319], [3.983, 7.704, 3.353], [4.309, 4.947, 2.055], [0.757, 2.547, 7.238]], "Si": [[4.636, 2.931, 8.037], [0.981, 4.268, 10.645], [9.152, 0.353, 2.311], [3.425, 8.2, 6.478], [9.068, 0.461, 9.832], [9.318, 3.97, 1.642]]}}, "structure_relaxed_by_dft": {"cubic_cell_side_angstrom": 10.73, "positions_angstrom": {"Al": [[7.372, 7.208, 7.554], [9.904, 8.745, 3.363], [1.55, 10.656, 3.568], [7.316, 3.081, 9.8], [3.409, 6.128, 1.153], [5.193, 7.1, 4.505], [5.343, 8.318, 10.201], [1.575, 3.986, 7.79], [0.875, 1.91, 5.648], [6.953, 2.34, 1.94], [5.428, 0.874, 10.249], [9.959, 2.416, 3.646], [1.84, 4.556, 4.775], [2.468, 1.889, 9.562], [4.145, 10.709, 7.787], [0.873, 10.334, 8.302], [7.022, 4.3, 6.822], [7.034, 1.859, 4.464], [7.176, 10.04, 8.159], [0.451, 1.322, 1.064], [2.231, 7.586, 3.637], [4.907, 4.253, 3.578], [8.16, 8.69, 0.675], [7.213, 9.412, 5.212], [9.593, 8.35, 9.322], [9.634, 10.48, 6.017], [3.131, 0.015, 1.024], [0.413, 6.219, 2.218]], "Ca": [[2.193, 8.383, 10.434], [4.161, 1.275, 4.766], [0.695, 7.356, 7.022], [8.017, 6.038, 4.128], [5.652, 9.479, 2.469], [9.073, 5.544, 9.768], [4.294, 6.055, 8.349], [3.195, 3.079, 1.684], [9.153, 2.289, 7.401]], "N": [[8.272, 1.579, 3.087], [3.115, 3.347, 8.584], [5.497, 10.231, 8.987], [8.678, 9.499, 2.206], [1.267, 2.587, 0.001], [5.744, 2.651, 3.321], [8.355, 9.671, 9.659], [7.884, 3.609, 0.74], [0.035, 0.644, 2.878], [10.49, 5.047, 0.915]], "O": [[6.395, 0.187, 4.754], [5.34, 4.204, 7.321], [9.837, 7.034, 3.075], [3.762, 1.389, 0.05], [6.22, 7.237, 8.901], [9.116, 7.222, 8.079], [6.374, 0.987, 0.951], [4.614, 1.579, 7.123], [4.079, 6.998, 10.494], [5.831, 5.514, 4.272], [7.028, 8.785, 6.869], [10.416, 0.705, 8.973], [1.462, 5.886, 3.688], [9.471, 0.781, 0.655], [0.578, 4.746, 9.097], [1.998, 0.769, 5.051], [9.311, 7.5, 0.087], [3.341, 3.729, 4.314], [1.926, 7.15, 1.67], [2.404, 4.899, 0.372], [10.382, 2.769, 1.912], [6.577, 8.142, 4.189], [1.686, 5.124, 6.465], [0.647, 3.252, 4.5], [9.932, 1.38, 5.364], [3.129, 0.343, 2.738], [1.006, 8.948, 3.481], [8.281, 0.181, 7.049], [6.499, 8.295, 0.786], [4.158, 9.465, 0.524], [2.226, 7.859, 5.437], [2.5, 0.326, 8.563], [5.635, 2.55, 9.38], [9.033, 9.268, 4.897], [2.852, 7.867, 7.97], [3.939, 9.744, 6.364], [7.875, 4.058, 8.428], [4.633, 7.16, 6.183], [0.518, 8.76, 9.06], [9.012, 4.237, 3.233], [1.481, 10.617, 0.526], [7.502, 5.909, 6.397], [7.495, 2.943, 5.818], [0.34, 9.859, 6.727], [8.028, 1.565, 9.33], [3.984, 7.725, 3.373], [4.319, 4.953, 2.052], [0.757, 2.551, 7.242]], "Si": [[4.634, 2.936, 8.041], [0.984, 4.27, 10.653], [9.158, 0.35, 2.317], [3.421, 8.21, 6.473], [9.075, 0.458, 9.834], [9.317, 3.975, 1.642]]}}, "run_times": ["melt and quench on the learned potential PET-MAD-S 1.6 (with VASP's single points, to correct its pressure), 6 runs (97 to 101 atoms): 5,761 to 8,558 s each on 4 vCPUs (AMD EPYC).", "r²SCAN+rVV10 relaxation in VASP, 6 runs (97 to 101 atoms): 325 to 414 s each on 16 vCPUs (AMD EPYC).", "r²SCAN response to a field in VASP, 4 runs (97 to 101 atoms): 687 to 1,622 s each on 16 vCPUs (AMD EPYC, Intel Xeon).", "r²SCAN+rVV10 force constants in VASP, 4 runs (97 to 101 atoms): 472 to 780 s each on 16 vCPUs (AMD EPYC, Intel Xeon).", "r²SCAN+rVV10 elastic constants in VASP, 6 runs (97 to 101 atoms): 650 to 939 s each on 16 vCPUs (AMD EPYC, Intel Xeon).", "HSE06 levels in VASP, 4 runs (97 to 101 atoms): 129 to 387 s each on 16 vCPUs (AMD EPYC, Intel Xeon).", "r²SCAN optical spectrum in VASP, 4 runs (97 to 101 atoms): 566 to 688 s each on 16 vCPUs (AMD EPYC, Intel Xeon)."]}